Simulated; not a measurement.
{"formula": "Hf3VRu4", "space_group": "P4/mmm", "property": "magnetic moments under pressure", "method": {"name": "r²SCAN, from cells of slightly less and more volume with the shape and atoms relaxed, at 0 K", "program": "dft", "known_error": "In our tests of r²SCAN on three strongly magnetic metals, the net moment's fall with pressure was within 12% of the measured one in two of them, but three times too small in YFe₂, and in 29 crystals whose d ln m/d ln V was 1 or more, another meta-GGA found no magnetic order in half, and typically differed by a factor of two in the rest."}, "notes": ["The values leave out spin–orbit coupling.", "The remaining notes are on the crystal's structure and ground state.", "r²SCAN can give a metal moments that are too large, or that the real one lacks, and can choose the wrong order."], "structure": {"cell": {"a": 3.189, "c": 12.611}, "sites": [["Hf", "1a", 0, 0, 0], ["Hf", "2g", 0, 0, 0.2587], ["V", "1b", 0, 0, 0.5], ["Ru", "2h", 0.5, 0.5, 0.1285], ["Ru", "2h", 0.5, 0.5, 0.3854]], "relaxed_in": "r²SCAN", "starting_structure": "a calculated one from the Alexandria database"}, "values": {"log_moment_slope_with_log_volume": 1.88, "hydrostatic_bulk_modulus_GPa": 214}, "ground_state": {"method": "r²SCAN", "program": "dft", "energy_above_hull_meV_per_atom": 52, "magnetic_order": "antiferromagnetic"}, "notes_on_the_results": {"notes": ["With 2% less and more volume (steps of 0.02 in ln V), and the shape and atoms relaxed, in the same magnetic order, the pressure changes by +4.47 and −4.11 GPa, which is a bulk modulus of 214 GPa. Each 1% of volume changes a by 0.34% and c by 0.32%.", "The integral of the spin density's size, which is 0.18 μB per atom, changes by −3.67% when squeezed and by +3.84% when stretched, so d ln m/d ln V is 1.88."]}, "run_times": {"this_property": ["r²SCAN relaxation in a fixed cell, 6 runs (16 atoms, 320 k-points, spin-polarised): from 54 s to 2.8 min (both of those: 3 steps) on 16 vCPUs, summing to 10 min."]}}